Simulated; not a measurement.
{"formula": "MnNiIrGa", "space_group": "I-4m2", "property": "magnetic moments under pressure", "method": {"name": "r²SCAN, from cells of slightly less and more volume with the shape and atoms relaxed, at 0 K", "program": "dft", "known_error": "In our tests of r²SCAN on three strongly magnetic metals, the net moment's fall with pressure was within 12% of the measured one in two of them, but three times too small in YFe₂, and in 29 crystals whose d ln m/d ln V was 1 or more, another meta-GGA found no magnetic order in half, and typically differed by a factor of two in the rest."}, "notes": ["The values leave out spin–orbit coupling.", "The remaining notes are on the crystal's structure and ground state.", "r²SCAN can give a metal moments that are too large, or that the real one lacks, and can choose the wrong order."], "caution": "The crystal's structure or ground state is in some doubt; see the notes after the results.", "structure": {"cell": {"a": 3.928, "c": 6.736}, "sites": [["Mn", "2a", 0, 0, 0], ["Ni", "2c", 0, 0.5, 0.25], ["Ir", "2d", 0, 0.5, 0.75], ["Ga", "2b", 0, 0, 0.5]], "relaxed_in": "r²SCAN", "starting_structure": "a calculated one from the Alexandria database"}, "values": {"log_moment_slope_with_log_volume": 0.61, "hydrostatic_bulk_modulus_GPa": 198}, "ground_state": {"method": "r²SCAN", "program": "dft", "energy_above_hull_meV_per_atom": 0, "magnetic_order": "antiferromagnetic"}, "notes_on_the_results": {"notes": ["With 2% less and more volume (steps of 0.02 in ln V), and the shape and atoms relaxed, in the same magnetic order, the pressure changes by +4.15 and −3.77 GPa, which is a bulk modulus of 198 GPa. Each 1% of volume changes a by 0.40% and c by 0.20%.", "The integral of the spin density's size, which is 1.07 μB per atom, changes by −1.24% when squeezed and by +1.20% when stretched, so d ln m/d ln V is 0.61.", "The remaining notes are on the crystal's structure and ground state.", "The crystal's relaxation began in space group F-43m with 4 atoms in the primitive cell, and didn't keep that symmetry.", "Against the structure on which the magnetic orders were first compared, the lowest one's relaxation strains the crystal by up to 12.4%."]}, "run_times": {"this_property": ["r²SCAN relaxation in a fixed cell, 5 runs (8 atoms, 810 k-points, spin-polarised, 1 step): 15 to 32 s each on 16 vCPUs, summing to 1.7 min."]}}